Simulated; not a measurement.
{"formula": "Lu2SiO5", "space_group": "P2_1/c", "property": "point defect", "of": {"defect": "interstitial H"}, "method": {"name": "HSE06 supercell at one k-point, with the atoms held where r²SCAN left them after a search in PBEsol, and corrected for its size", "program": "VASP 6.6.1, with our DFT code for the band gap and the permittivities, and pydefect 0.10.1 for the correction", "known_error": "Hydrogen's levels were 0.09 eV from measured ones on average in eight semiconductors, though in wide gaps it came out deep where a shallow state is also seen."}, "notes": ["Charges from +1 to −1 were calculated, in a supercell of 128 atoms whose images lie 12.1 Å apart. There, at one mean-value k-point, away from Γ, VASP relaxed eleven defect structures with PBEsol, and then, with r²SCAN, the best at each charge that the defect held. A relaxation stops, often at its first step in the second functional, once it is predicted to gain under 4 meV more in the first or 8 meV in the second, and that gain is counted. One that runs out of steps may have up to 50 meV left. The size correction (after Kumagai and Oba) uses a static permittivity of 10.6 to 12.7 by axis.", "Only its likeliest places were calculated, so a lower one may have been missed. Only the nearest neighbours are listed, so longer bonds may be left out.", "The remaining notes are on the crystal's structure and ground state.", "A real form can lie above another if it is made at high pressure or temperature. DFT can also misrank two forms, as r²SCAN puts rutile above anatase, and hcp Co above bcc.", "The gap in r²SCAN is typically 20 to 30% too narrow, by our tests."], "caution": "Some of these results are doubtful; see the notes after them.", "structure": {"cell": {"a": 9.044, "b": 6.636, "c": 6.609, "beta": 101.55}, "sites": [["Lu", "4e", 0.0328, 0.1187, 0.2296], ["Lu", "4e", 0.3557, 0.141, 0.0082], ["Si", "4e", 0.2978, 0.5966, 0.0002], ["O", "4e", 0.1081, 0.1216, 0.925], ["O", "4e", 0.1152, 0.6455, 0.9769], ["O", "4e", 0.2884, 0.0599, 0.3023], ["O", "4e", 0.3565, 0.0632, 0.6842], ["O", "4e", 0.3993, 0.704, 0.5031]], "relaxed_in": "r²SCAN", "starting_structure": "a measured one from the Crystallography Open Database"}, "values": {"host_band_gap_eV": 6.35, "stable_charges": [1, -1], "transition_levels": [{"charges": "+1/-1", "above_valence_band_eV": 4.18, "below_conduction_band_eV": 2.17}]}, "ground_state": {"method": "r²SCAN", "program": "our DFT code", "energy_above_hull_meV_per_atom": 19, "magnetic_order": "none"}, "notes_on_the_results": {"notes": ["VASP then ran HSE06 on three of the defect's structures and on the perfect cell, with the atoms held. Those are the states that were stable in r²SCAN or might become so, and the hybrid hasn't tested any other charge. The valence-band top is the perfect cell's highest level, moved by r²SCAN's step from its k-point to the true top, and the gap of 6.3 eV is HSE06's by our DFT code.", "As the Fermi level rises through the gap, the defect's charge goes from +1 to −1. (+1/−1) lies 4.18 eV above the valence-band top and 2.17 eV below the conduction-band bottom. It takes more than one electron at once (negative U), and there the charge 0 lies 1.33 eV higher.", "Counting from the valence-band top, the study from r²SCAN's energies, in the same gap, has (+1/−1) at 4.07 eV.", "At a charge of +1, it has 1 O at 1.00 Å. At a charge of −1, it has 2 Si at 1.67 to 2.22 Å and 1 Lu at 2.28 Å.", "HSE06 often makes so wide a gap too narrow, by a few tenths of an eV or, in the widest, by over 2 eV, so levels may lie further from one edge or both than is given, and one just inside the true gap may be missed.", "The remaining notes are on the crystal's structure and ground state.", "The crystal lies 19 meV per atom above another structure of this formula, a measured one (COD 2300211) in space group C2/c."]}, "run_times": {"this_property": ["Our DFT code, r²SCAN single point (32 atoms, 24 k-points): 24 s on 4 vCPUs (AMD EPYC).", "Our DFT code, HSE06 single point with band energies (32 atoms, 18 k-points, bands at 2 k-points): 2.9 min on 16 vCPUs (AMD EPYC).", "Our DFT code, r²SCAN single point with band energies (32 atoms, 54 k-points, bands at 4 k-points): 13 s on 16 vCPUs (AMD EPYC).", "Our DFT code, r²SCAN DFPT Γ-point phonons, permittivity and Born charges with their ground state (32 atoms, 24 k-points, further k-points of its own for the field's response): 2.2 min on 16 vCPUs (AMD EPYC).", "pydefect, finite-size charge corrections, 13 runs: 2 to 5 s each on 4 vCPUs, summing to 30 s.", "Its runs, timed or not, include those on the perfect crystal, and the semilocal search for the defect's structures."]}}